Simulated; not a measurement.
{"formula": "Cd4BeS5", "space_group": "I-4", "property": "point defect", "of": {"defect": "interstitial H"}, "method": {"name": "r²SCAN supercell at one k-point, searched from several starting structures in PBEsol, corrected for its size, and set against HSE06's band edges", "program": "VASP 6.6.1, with our DFT code for the band edges and the permittivity, and pydefect 0.10.1 for the correction", "known_error": "Hydrogen's levels were 0.07 eV from measured ones on average in eight semiconductors; formation energies were 0.5 eV off for Schottky and Frenkel pairs, nearly all in halides, and a like calculation of neutral oxygen vacancies was 0.8 eV off."}, "notes": ["Charges from +1 to −1 were calculated, in a supercell of 50 atoms whose images lie 10.6 Å apart. There, at one mean-value k-point, away from Γ, VASP relaxed twelve defect structures with PBEsol, and then, with r²SCAN, the best at each charge that the defect held. A relaxation stops, often at its first step in the second functional, once it is predicted to gain under 4 meV more in the first or 8 meV in the second, and that gain is counted. One that runs out of steps may have up to 50 meV left. The size correction (after Kumagai and Oba) uses a static permittivity of 9.1.", "H₂ is taken as no richer than at 1000 K and 1 bar, and all else is at 0 K. Steam and hydrogen's other gaseous compounds are counted only as solids at 0 K, so in a crystal that hydrogen reduces easily the true formation energy is higher.", "Only its likeliest places were calculated, so a lower one may have been missed. Only the nearest neighbours are listed, so longer bonds may be left out. HSE06 often makes so wide a gap too narrow, by a few tenths of an eV or, in the widest, by over 2 eV, so levels may lie further from one edge or both than is given, and one just inside the true gap may be missed. The edges' error also passes into the formation energies of charged states, and of those with a shallow or localised carrier.", "The remaining notes are on the crystal's structure and ground state.", "The gap in r²SCAN is typically 20 to 30% too narrow, by our tests."], "values": {"host_band_gap_eV": 2.6, "stable_charges": [1, -1], "transition_levels": [{"charges": "+1/-1", "above_valence_band_eV": 2.04, "below_conduction_band_eV": 0.56}], "formation_energy_with_fermi_level_at_valence_band_top_eV": {"+1": 0.15, "-1": 4.23}, "formation_energy_with_fermi_level_in_mid_gap_eV": 1.45, "growth_for_these_energies": {"favours_the_defect": "most", "chemical_potentials_from_elements_at_0_K_eV": {"H": -0.71}, "in_equilibrium_with": ["H₂ gas at 1000 K and 1 bar"]}}, "structure": {"cell": {"a": 8.922, "c": 5.691}, "sites": [["Cd", "8g", 0.1045, 0.2902, 0.4999], ["Be", "2a", 0, 0, 0], ["S", "2c", 0, 0.5, 0.25], ["S", "8g", 0.0837, 0.8217, 0.786]], "relaxed_in": "r²SCAN", "starting_structure": "a calculated one, made by putting other elements into a structure from the Materials Project or the Crystallography Open Database and relaxing it with the learned potential PET-OMat"}, "ground_state": {"method": "r²SCAN", "program": "our DFT code", "energy_above_hull_meV_per_atom": 25, "magnetic_order": "none"}, "notes_on_the_results": {"notes": ["Aligned by the mean electrostatic potential, HSE06's valence-band top lies 0.39 eV below r²SCAN's, and its conduction-band bottom 0.17 eV above r²SCAN's, whose gap is 2.04 eV with the supercell's settings. Unless it is said below, a deep level stays put while those edges move, so its depth changes by that edge's shift.", "The level (+1/−1) takes more than one electron at once (negative U), and there the charge 0 lies 0.52 eV higher by a hydrogen-like estimate.", "At a charge of +1, it has 1 S at 1.36 Å. At a charge of −1, it has 4 Cd at 2.19 to 2.27 Å."]}, "run_times": {"this_property": ["Our DFT code, r²SCAN single point (10 atoms, 45 k-points): 7 s on 4 vCPUs (Intel Xeon 6975P-C).", "Our DFT code, HSE06 single point (10 atoms, 45 k-points): 35 s on 16 vCPUs (AMD EPYC).", "Our DFT code, r²SCAN single point with band energies (10 atoms, 5×5×5 k-mesh, bands at 4 k-points): 13 s on 4 vCPUs (AMD EPYC).", "Our DFT code, r²SCAN DFPT Γ-point phonons, permittivity and Born charges with their ground state (10 atoms, 81 k-points, further k-points of its own for the field's response): 49 s on 16 vCPUs (AMD EPYC).", "pydefect, finite-size charge corrections, 12 runs: 2 to 3 s each on 4 vCPUs (AMD EPYC), summing to 33 s.", "Its runs, timed or not, include those on the perfect crystal, and any on an element, but not those behind its hull of competing phases."]}}